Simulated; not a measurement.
{"formula": "Am5As2O10Cl", "space_group": "C2/m", "property": "refractive index and optical absorption", "method": {"name": "r²SCAN by independent particles, moved to HSE06's gap, without excitons, local fields, phonons or spin–orbit coupling", "program": "dft", "known_error": "In our test on PbTe, whose gap spin–orbit coupling nearly closes, this method falsely made it a solar cell of 28% efficiency."}, "notes": ["Spin–orbit coupling, which is left out, splits a partly filled f shell, and may change the gap and this spectrum markedly.", "The onsets share the error of HSE06's gap. We have no test on such magnets, and in our tests on four magnetic dioxides of actinides HSE06 missed the measured gap by 0.3 eV on average.", "The remaining notes are on the crystal's structure and ground state.", "Nearly all the compounds of Am from which the hull is built are copies of like elements' compounds, so a missing competing phase is likelier than usual.", "A partly filled 5f shell has several states in r²SCAN, and a calculation can end in one that is up to 0.1 eV per atom above the lowest, with another gap and another ranking of the magnetic orders. In our tests against measurement, r²SCAN bound trivalent americium too weakly, by about 0.8 eV for each Am atom, and tetravalent by 0.4. So it can make americium divalent where it really isn't.", "The ground state's moments on americium are the spins alone, without the orbital moments that spin–orbit coupling brings. In trivalent americium, the usual kind, the orbital moment cancels the spin, so americium may really have no moment.", "r²SCAN puts the filled 5f levels of americium too high and the empty ones too low, so the real gap may be much wider than r²SCAN's, as it was by 1.5 to 2 eV in our tests of three dioxides.", "The ground state's band edges weren't searched for again with spin–orbit coupling, so its gap with that may be too wide. The ground state's two gaps alone don't show whether spin–orbit coupling has inverted the bands.", "With spin–orbit coupling a gap in r²SCAN is usually too narrow, unless the bands are inverted, so it needn't be nearer the real one than the gap without.", "r²SCAN can choose the wrong magnetic order, or give one to a crystal that really has none."], "caution": "Some of these results are doubtful; see the notes after them.", "values": {"refractive_index_at_long_wavelengths": 2.09, "electronic_permittivity": 4.37, "refractive_index_at_589_nm": 2.19, "refractive_index_at_589_nm_by_polarisation": {"nearly perpendicular to the ab plane": 2.12, "at 5° from a": 2.19, "along b": 2.25}, "birefringence_at_long_wavelengths": 0.078, "birefringence_at_589_nm": 0.129, "abbe_number": null, "onset_of_direct_absorption_at_1_per_μm_eV": 2.71, "onset_above_band_gap_eV": 0.1, "onset_of_direct_absorption_at_10_per_μm_eV": 2.74, "direct_absorption_at_589_nm_per_μm": 0, "efficiency_of_an_ideal_solar_cell_0.5_μm_thick_by_direct_absorption_percent": 8.3}, "structure": {"cell": {"a": 12.445, "b": 5.609, "c": 9.016, "beta": 116.75}, "sites": [["Am", "2a", 0, 0, 0], ["Am", "4i", 0.2498, 0, 0.864], ["Am", "4i", 0.4985, 0, 0.2919], ["As", "4i", 0.2141, 0, 0.3909], ["O", "4i", 0.3565, 0, 0.3943], ["O", "8j", 0.1213, 0.252, 0.9165], ["O", "8j", 0.1403, 0.2362, 0.245], ["Cl", "2c", 0, 0, 0.5]], "relaxed_in": "r²SCAN", "starting_structure": "a guess, made by putting other elements into another crystal's structure, with its cell estimated from like compounds, by learned potentials and a fit to DFT's volumes"}, "ground_state": {"method": "r²SCAN", "program": "dft", "energy_above_hull_meV_per_atom": 1, "magnetic_order": "antiferromagnetic"}, "notes_on_the_results": {"notes": ["Spin–orbit coupling takes much of r²SCAN's gap, so this spectrum, which lacks it, may be far from the real one.", "Every transition is moved up by 2.45 eV, which makes the least direct gap 2.71 eV, as in HSE06. The band gap in HSE06 is 2.61 eV, and without phonons nothing is absorbed between the two.", "The transition across r²SCAN's least direct gap is forbidden or nearly so: its Kane energy 2|p|²/m is under 0.01 eV. No transition at that point up to 3.0 eV higher has a mean Kane energy of 1 eV. But absorption is strong just above that gap, so the transition across the least direct gap doesn't describe the edge.", "The polarisations' onsets lie close together: their spread, from where one reaches 1 per μm to where all do, is 0.03 eV.", "Up to 10 eV, the mean ε₂, smoothed by 0.1 eV, has a peak of 1.5 at 2.8 eV.", "The mean index rises by 0.1605 from 656 to 486 nm, for an Abbe number of 7.4, which doesn't count, since the crystal absorbs at or near those wavelengths.", "Sunlight (AM1.5G) offers 5.0 mA/cm² above the band gap of 2.61 eV, of which a film 500 nm thick on a mirror, with no reflection at its front, absorbs 3.9 by direct transitions. With only the radiative loss of a perfect absorber with that gap, a film's efficiency would be 8.3%. That is as uncertain as the absorption near the edge.", "The shift exceeds the gap that it corrects, so the strength of the absorption near the edge is uncertain. Where that absorption is strong, the index is uncertain too, even at long wavelengths. In a magnet one shift for all transitions is crude, and those within an ion's own shell, which colour many such crystals, are missing. Local fields, which are strong in a molecule or a molecular ion, would lower the index most along its bonds, and can halve the birefringence. With Am, spin–orbit coupling could lower the edge by anything from almost nothing to about 1.2 eV, and no value from this spectrum is corrected for that. If p, d or f levels of Am form a band edge, spin–orbit coupling mixes them, which can brighten a weak or forbidden transition, though not one that parity forbids. r²SCAN misplaces the f levels of Am, so the transitions from or to them are unreliable."]}, "run_times": {"this_property": ["HSE06 single point with band energies, 2 runs (36 atoms, 16 k-points, bands at 4 k-points, spin-polarised): 12 to 14 min each on 32 vCPUs (Intel Xeon).", "PBEsol+U single point, 2 runs (36 atoms, 9 k-points, spin-polarised): 58 to 82 s each on 4 vCPUs (Intel Xeon).", "PBEsol+U search for the lowest filling of the orbitals (36 atoms, 9 k-points, spin-polarised, light settings): 3.8 min on 16 vCPUs (Intel Xeon).", "r²SCAN single point with independent-particle optics, 2 runs (36 atoms, 192 k-points, spin-polarised): 7.9 min (1 k-point for the optics, 162 empty bands) and 91 min (236 empty bands, k·p interpolation between the k-points) on 16 vCPUs (Intel Xeon).", "Together these used 42 vCPU-hours."]}}